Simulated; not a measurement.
{"formula": "Rb2TiF6", "space_group": "P6_3mc", "property": "infrared spectrum", "method": {"name": "r²SCAN, from the harmonic vibrations at Γ and the Born charges", "program": "dft", "known_error": "In our tests of r²SCAN on 200 measured infrared and Raman lines of 41 crystals, half of the frequencies were within 1.6% and nine in ten within 7%, soft ones worst, but no intensity was compared with a measurement."}, "notes": ["By symmetry, the optical modes are 9E2, seen in Raman spectra alone; 6A1 + 8E1, seen in both Raman and infrared spectra; and 2A2 + 7B1 + 2B2, seen in neither.", "Only a few kinds of bond are examined in naming a mode's motion, so it may also stretch others.", "The lines are at their harmonic, transverse frequencies. Stability away from Γ wasn't calculated. Intensities are areas, averaged over directions and for a mole of the formula as it's written. A relative one has the largest as 100, and is null where symmetry forbids the line. Brackets give the direction of the field that is absorbed. Only the main shares of the kinetic energy are given.", "The remaining notes are on the crystal's structure and ground state.", "The gap of a halide in r²SCAN is typically 25 to 35% too narrow, by our tests."], "structure": {"cell": {"a": 5.999, "c": 9.617}, "sites": [["Rb", "2a", 0, 0, 0], ["Rb", "2b", "1/3", "2/3", 0.2256], ["Ti", "2b", "1/3", "2/3", 0.8399], ["F", "6c", 0.1818, 0.8182, 0.7347], ["F", "6c", 0.4787, 0.5213, 0.9556]], "relaxed_in": "r²SCAN", "starting_structure": "a calculated one from the Materials Cloud three-dimensional crystals database, as copied in the data set Massive Atomic Diversity"}, "values": {"infrared_active_lines": 14, "strongest_line_cm-1": 559, "its_intensity_km_per_mol": 1429, "total_intensity_km_per_mol": 2574, "highest_polar_longitudinal_frequency_cm-1": 655, "lines": [{"frequency_cm-1": 49, "symmetry": "E2", "relative_intensity": null, "raman_active": true, "kinetic_energy": "Rb 45%, F 39%, Ti 16%"}, {"frequency_cm-1": 63, "symmetry": "E2", "relative_intensity": null, "raman_active": true, "kinetic_energy": "F 56%, Rb 44%"}, {"frequency_cm-1": 70, "symmetry": "B2", "relative_intensity": null, "raman_active": false, "kinetic_energy": "F 100%", "motion": "turns TiF₆ groups"}, {"frequency_cm-1": 74, "symmetry": "A1 (∥ c)", "relative_intensity": 1, "raman_active": true, "kinetic_energy": "Rb 91%"}, {"frequency_cm-1": 74, "symmetry": "B1", "relative_intensity": null, "raman_active": false, "kinetic_energy": "Rb 95%"}, {"frequency_cm-1": 78, "symmetry": "E1 (⊥ c)", "relative_intensity": 2, "raman_active": true, "kinetic_energy": "F 70%, Rb 29%", "motion": "turns TiF₆ groups"}, {"frequency_cm-1": 80, "symmetry": "E2", "relative_intensity": null, "raman_active": true, "kinetic_energy": "Rb 55%, F 45%"}, {"frequency_cm-1": 82, "symmetry": "A2", "relative_intensity": null, "raman_active": false, "kinetic_energy": "F 100%", "motion": "turns TiF₆ groups"}, {"frequency_cm-1": 85, "symmetry": "E1 (⊥ c)", "relative_intensity": 0, "raman_active": true, "kinetic_energy": "Rb 69%, F 31%"}, {"frequency_cm-1": 93, "symmetry": "B1", "relative_intensity": null, "raman_active": false, "kinetic_energy": "Rb 89%"}, {"frequency_cm-1": 98, "symmetry": "B1", "relative_intensity": null, "raman_active": false, "kinetic_energy": "F 56%, Ti 29%", "motion": "shifts TiF₆ groups"}, {"frequency_cm-1": 98, "symmetry": "A1 (∥ c)", "relative_intensity": 4, "raman_active": true, "kinetic_energy": "Rb 58%, F 31%"}, {"frequency_cm-1": 102, "symmetry": "E2", "relative_intensity": null, "raman_active": true, "kinetic_energy": "Rb 56%, F 34%"}, {"frequency_cm-1": 105, "symmetry": "E1 (⊥ c)", "relative_intensity": 11, "raman_active": true, "kinetic_energy": "Rb 50%, F 39%"}, {"frequency_cm-1": 156, "symmetry": "E1 (⊥ c)", "relative_intensity": 0, "raman_active": true, "kinetic_energy": "F 100%", "motion": "bends TiF₆ groups"}, {"frequency_cm-1": 163, "symmetry": "E2", "relative_intensity": null, "raman_active": true, "kinetic_energy": "F 100%", "motion": "bends TiF₆ groups"}, {"frequency_cm-1": 167, "symmetry": "A2", "relative_intensity": null, "raman_active": false, "kinetic_energy": "F 100%", "motion": "bends TiF₆ groups"}, {"frequency_cm-1": 171, "symmetry": "B2", "relative_intensity": null, "raman_active": false, "kinetic_energy": "F 100%", "motion": "bends TiF₆ groups"}, {"frequency_cm-1": 263, "symmetry": "A1 (∥ c)", "relative_intensity": 3, "raman_active": true, "kinetic_energy": "F 81%, Ti 19%", "motion": "bends TiF₆ groups"}, {"frequency_cm-1": 265, "symmetry": "B1", "relative_intensity": null, "raman_active": false, "kinetic_energy": "F 90%", "motion": "bends TiF₆ groups"}, {"frequency_cm-1": 277, "symmetry": "E2", "relative_intensity": null, "raman_active": true, "kinetic_energy": "F 91%", "motion": "bends TiF₆ groups"}, {"frequency_cm-1": 281, "symmetry": "E1 (⊥ c)", "relative_intensity": 6, "raman_active": true, "kinetic_energy": "F 88%", "motion": "bends TiF₆ groups"}, {"frequency_cm-1": 290, "symmetry": "E1 (⊥ c)", "relative_intensity": 5, "raman_active": true, "kinetic_energy": "F 84%, Ti 16%", "motion": "bends TiF₆ groups"}, {"frequency_cm-1": 292, "symmetry": "E2", "relative_intensity": null, "raman_active": true, "kinetic_energy": "F 82%, Ti 18%", "motion": "bends TiF₆ groups"}, {"frequency_cm-1": 294, "symmetry": "A1 (∥ c)", "relative_intensity": 3, "raman_active": true, "kinetic_energy": "F 90%", "motion": "bends TiF₆ groups"}, {"frequency_cm-1": 310, "symmetry": "B1", "relative_intensity": null, "raman_active": false, "kinetic_energy": "F 92%", "motion": "bends TiF₆ groups"}, {"frequency_cm-1": 467, "symmetry": "E2", "relative_intensity": null, "raman_active": true, "kinetic_energy": "F 100%", "motion": "stretches Ti–F antisymmetrically"}, {"frequency_cm-1": 474, "symmetry": "E1 (⊥ c)", "relative_intensity": 0, "raman_active": true, "kinetic_energy": "F 100%", "motion": "stretches Ti–F antisymmetrically"}, {"frequency_cm-1": 559, "symmetry": "E1 (⊥ c)", "relative_intensity": 100, "raman_active": true, "kinetic_energy": "F 54%, Ti 46%", "motion": "stretches Ti–F antisymmetrically"}, {"frequency_cm-1": 560, "symmetry": "A1 (∥ c)", "relative_intensity": 45, "raman_active": true, "kinetic_energy": "F 58%, Ti 42%", "motion": "stretches Ti–F antisymmetrically"}, {"frequency_cm-1": 573, "symmetry": "E2", "relative_intensity": null, "raman_active": true, "kinetic_energy": "F 54%, Ti 46%", "motion": "stretches Ti–F antisymmetrically"}, {"frequency_cm-1": 597, "symmetry": "B1", "relative_intensity": null, "raman_active": false, "kinetic_energy": "F 100%", "motion": "stretches Ti–F symmetrically"}, {"frequency_cm-1": 597, "symmetry": "A1 (∥ c)", "relative_intensity": 0, "raman_active": true, "kinetic_energy": "F 99%", "motion": "stretches Ti–F symmetrically"}, {"frequency_cm-1": 643, "symmetry": "B1", "relative_intensity": null, "raman_active": false, "kinetic_energy": "F 55%, Ti 45%", "motion": "stretches Ti–F antisymmetrically"}]}, "ground_state": {"method": "r²SCAN", "program": "dft", "energy_above_hull_meV_per_atom": 8, "magnetic_order": "none"}, "notes_on_the_results": {"notes": ["The Born charges, as means over directions and each element's atoms, are 1.26 for Rb, 4.18 for Ti and −1.12 for F. A line's dipole needn't follow from the mean Born charges, since their principal values run from −1.94 to −0.66 for F.", "The remaining notes are on the crystal's structure and ground state.", "The crystal lies 8 meV per atom above another structure of this formula, one built by analogy with a form of Rb₂HfF₆, in space group P-3m1."]}, "run_times": {"this_property": ["r²SCAN DFPT Γ-point phonons, permittivity and Born charges with their ground state (18 atoms, 48 k-points, further k-points of its own for the field's response): 30 s on 16 vCPUs (AMD EPYC)."]}}